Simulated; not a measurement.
{"formula": "Pb5Zr4TiO15", "space_group": "Cm", "property": "point defect", "of": {"defect": "interstitial H"}, "method": {"name": "r²SCAN supercell at one k-point, searched from several starting structures in PBEsol, corrected for its size, and set against HSE06's band edges", "program": "VASP 6.6.1, with our DFT code for the band edges and the permittivity, and pydefect 0.10.1 for the correction", "known_error": "This sort of defect wasn't checked systematically, but donors' levels deeper than 0.1 eV were 0.4 eV from measured ones on average, and anion vacancies' 0.6 eV; formation energies were 0.5 eV off for Schottky and Frenkel pairs, nearly all in halides, and a like calculation of neutral oxygen vacancies was 0.8 eV off."}, "notes": ["Charges from +1 to −1 were calculated, in a supercell of 125 atoms whose images lie 9.3 Å apart. There, at one mean-value k-point, away from Γ, VASP relaxed twelve defect structures with PBEsol, and then, with r²SCAN, the best at each charge that the defect held. A relaxation stops, often at its first step in the second functional, once it is predicted to gain under 4 meV more in the first or 8 meV in the second, and that gain is counted. One that runs out of steps may have up to 50 meV left. The size correction (after Kumagai and Oba) uses a static permittivity of 22 to 62 by axis.", "Only its likeliest places were calculated, so a lower one may have been missed. Only the nearest neighbours are listed, so longer bonds may be left out. In such a compound of Pb and Ti, HSE06's gap may be too wide as well as too narrow, and the levels' depths err with it. The edges' error also passes into the formation energies of charged states, and of those with a shallow or localised carrier.", "The remaining notes are on the crystal's structure and ground state.", "In a wide-gap oxide of Ti, V, Nb, Ta, Mo or W, the gap in r²SCAN is typically 0 to 15% below the measured edge of absorption, by our tests.", "With spin–orbit coupling a gap in r²SCAN is usually too narrow, so it needn't be nearer the real one than the gap without."], "caution": "Some of these results are doubtful; see the notes after them.", "structure": {"cell": {"a": 5.959, "b": 5.865, "c": 20.567, "beta": 90.74}, "sites": [["Pb", "2a", 0, 0, 0], ["Pb", "2a", 0.0004, 0, 0.204], ["Pb", "2a", -0.0019, 0, 0.7963], ["Pb", "2a", -0.0017, 0, 0.408], ["Pb", "2a", 0.9945, 0, 0.5936], ["Zr", "2a", 0.4425, 0, 0.704], ["Zr", "2a", 0.4457, 0, 0.315], ["Zr", "2a", 0.4443, 0, 0.9077], ["Zr", "2a", 0.4455, 0, 0.1115], ["Ti", "2a", 0.468, 0, 0.5099], ["O", "2a", 0.3956, 0, 0.6049], ["O", "2a", 0.4003, 0, 0.0126], ["O", "2a", 0.4, 0, 0.421], ["O", "2a", 0.3993, 0, 0.8088], ["O", "2a", 0.402, 0, 0.2165], ["O", "4b", 0.1554, 0.2525, 0.5147], ["O", "4b", 0.1613, 0.2368, 0.7122], ["O", "4b", 0.1637, 0.2364, 0.1196], ["O", "4b", 0.1655, 0.2375, 0.3231], ["O", "4b", 0.1624, 0.2363, 0.9157]], "relaxed_in": "r²SCAN", "starting_structure": "a calculated one from the Materials Project"}, "values": {"host_band_gap_eV": 3.99, "stable_charges": [1, 0, -1], "transition_levels": [{"charges": "+1/0", "above_valence_band_eV": null, "below_conduction_band_eV": null}, {"charges": "0/-1", "above_valence_band_eV": null, "below_conduction_band_eV": null}], "formation_energy_with_fermi_level_at_valence_band_top_eV": {"+1": -1.47, "0": null, "-1": 4.81}, "formation_energy_with_fermi_level_in_mid_gap_eV": 0.53, "growth_for_these_energies": {"favours_the_defect": "most", "chemical_potentials_from_elements_at_0_K_eV": {"H": -0.71}, "in_equilibrium_with": ["H₂ gas at 1000 K and 1 bar"]}, "unpaired_electrons": {"+1": 0, "0": 1, "-1": 0}}, "ground_state": {"method": "r²SCAN", "program": "our DFT code", "energy_above_hull_meV_per_atom": 34, "magnetic_order": "none"}, "notes_on_the_results": {"notes": ["Aligned by the mean electrostatic potential, HSE06's valence-band top lies 0.44 eV below r²SCAN's, and its conduction-band bottom 0.24 eV above r²SCAN's, whose gap is 3.31 eV with the supercell's settings. These values leave out spin–orbit coupling, which narrows the ground state's gap by 0.20 eV. Unless it is said below, a deep level stays put while those edges move, so its depth changes by that edge's shift.", "At a charge of +1, it has 1 O at 0.98 Å. At a charge of −1, it has 1 Pb at 2.00 Å, 1 Zr at 2.02 Å and 2 O at 2.22 to 2.31 Å. At a charge of 0 the defect has the localised electron. 85% of its orbital is on one Ti. The Ti's 6 bonds to O, of 1.80 to 2.49 Å, lengthen by between 0.02 and 0.13 Å.", "The following capture's numbers are only for information, and aren't settled, since the energy of one of its two charges isn't. At a charge of 0 the defect can capture a hole from the valence-band top, which frees 3.13 eV. The atoms then move, by 3.1 amu^½ Å in mass-weighted distance, and give 0.84 eV to phonons, so the emission peaks at 2.29 eV. Of that relaxation, 0.18 eV is the correction for the cell's size, mostly for the ions' polarisation beyond it. The motion and its forces are only those within the cell. By the forces that set off that motion, the phonons' mean energy is 76 meV, and so the Huang–Rhys factor is 11. That makes the band 0.60 eV wide at half its height in the cold, and 0.63 eV at 300 K. The two states' parabolas cross 1.5 eV up, which is the classical barrier to capture without light. Any error in HSE06's gap passes into these energies.", "An electron traps itself beside it by 0.86 eV, and in the perfect crystal by 0.76 eV, so the defect hardly binds it, and the energy and levels at a charge of 0 aren't counted.", "These numbers aren't settled, and are only for information. With the Fermi level at the valence-band top, the formation energy came out at 1.66 eV at a charge of 0. A localised carrier's energy is from an orbital of the distorted cell without it, and moves with its band edge from r²SCAN to HSE06. Counted from the valence-band top, the runs put the level (+1/0) at 3.13 eV and the level (0/−1) at 3.15 eV.", "H₂ is taken as no richer than at 1000 K and 1 bar, and all else is at 0 K. Steam and hydrogen's other gaseous compounds are counted only as solids at 0 K, so in a crystal that hydrogen reduces easily the true formation energy is higher. With the Fermi level less than 1.47 eV above the valence-band top its energy is below zero, so it would form until it had pushed the Fermi level back."]}, "run_times": {"this_property": ["Our DFT code, r²SCAN single point (25 atoms, 32 k-points): 38 s on 4 vCPUs (Intel Xeon Platinum 8259CL).", "Our DFT code, HSE06 single point with band energies (25 atoms, 25 k-points, bands at 4 k-points): 3.2 min on 16 vCPUs (AMD EPYC).", "Our DFT code, r²SCAN single point with band energies (25 atoms, 50 k-points, bands at 4 k-points): 32 s on 4 vCPUs (Intel Xeon 6975P-C).", "Our DFT code, r²SCAN DFPT Γ-point phonons, permittivity and Born charges with their ground state (25 atoms, 32 k-points, further k-points of its own for the field's response): 6.8 min on 4 vCPUs (Intel Xeon 6975P-C).", "pydefect, finite-size charge corrections, 21 runs: 2 to 12 s each on 4 vCPUs, summing to 84 s.", "Its runs, timed or not, include those on the perfect crystal, and any on an element, but not those behind its hull of competing phases."]}}